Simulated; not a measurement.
{"material": "amorphous Hf₈₃Sc₁₁Ta₆ oxide", "family": "amorphous high-κ oxides", "design": {"base": "Hf", "second": "Sc", "second_percent": 11, "third": "Ta", "third_percent": 6, "fourth": null, "fourth_percent": 0, "nitrogen": 0}, "nominal_atomic_percent": {"Hf": 27.9, "O": 66.39, "Sc": 3.7, "Ta": 2.02}, "method": "One cell of this glass, which learned potentials quenched from the melt and DFT then relaxed. One cell's values scatter about the glass's. Springs kept the hot anions from pairing. So fast a quench leaves more disorder than a real glass has, and the composition may really crystallise or unmix. VASP then calculated the cells in r²SCAN+rVV10 at one k-point, without spin. A cell counts as relaxed if no force is over 0.15 eV/Å. A learned potential proposes how the ions follow a strain or a field, and directions in which it slides are pinned. That can leave one cell's modulus a fifth too high. The moduli are Voigt's averages, an upper bound. Neighbours are counted within 1.32 times the cation's usual distance to its three nearest anions, and their means are over the cations. The mean bond length averages each kind of bond's median. The formation energy is from the elements' crystals and molecules, whose runs had their own cutoff and k-meshes, with no correction. The electrons' responses are plain r²SCAN's. The spectrum is of independent electrons on a finer mesh, with the empty bands raised by HSE06's shift. Tauc's line is fitted where α is 30,000 to 200,000 per cm, and no gap is given where it ends well below the cells' lowest transitions. The index is at 633 nm, from ε∞ in a finite field, with that spectrum's dispersion.", "check_against_measurements": {"summary": "Against measurements on dense films and bulk glasses of oxides and oxynitrides, this method's mean error, and its root-mean-square error in a change, were: density 1% low and 5% (45 cases); Young's modulus 18% low and 21% (29 cases); index 1% high and 3% (34 cases); dielectric constant κ 3% low and 37% (76 cases); Tauc gap 13% low and 23% (31 cases, and 1 with no value). Over amorphous materials of all sorts, they were 1% high and 2% for 50 bond lengths, and 1% high and 13% for 53 coordination numbers. No formation energy or thermal conductivity was compared.", "properties": {"density": {"bar": "met", "least_change_taken_as_resolved": "12%"}, "Young's modulus": {"bar": "missed, with an error in a change of 21% (23% among films), against a bar of 11% and 64% for predicting no change", "least_change_taken_as_resolved": "26%"}, "refractive index": {"bar": "missed, with an error in a change of 4.1% among films, against a bar of 3.5% and 19% for predicting no change", "least_change_taken_as_resolved": "7%"}, "dielectric constant κ": {"bar": "missed, with an error in a change of 37% (45% among films), against a bar of 15% and 90% for predicting no change", "least_change_taken_as_resolved": "57%"}, "Tauc gap": {"bar": "missed, with an error in a change of 23%, against a bar of 9% and 39% for predicting no change", "least_change_taken_as_resolved": "26%"}, "mean bond length": {"bar": "missed, with an error in a change of 2.7% among films, against a bar of 2% and 22% for predicting no change", "least_change_taken_as_resolved": "4%"}, "mean coordination number": {"bar": "missed, with an error in a change of 13% (15% among films), against a bar of 10% and 69% for predicting no change", "least_change_taken_as_resolved": "17%"}}}, "atoms_in_the_cell": {"Hf": 28, "O": 67, "Sc": 4, "Ta": 2}, "density_g_per_cm3": 8.5, "youngs_modulus_gpa": 128.013, "mean_coordination": 6.206, "mean_bond_length_angstrom": 2.094, "formation_energy_ev_per_atom": -3.685, "static_dielectric_constant": 18.483, "refractive_index": 2.06, "tauc_gap_ev": 5.286, "bulk_modulus_gpa": 114.865, "shear_modulus_gpa": 48.702, "electronic_dielectric_constant": 4.12, "hse06_gap_between_levels_at_gamma_ev": 5.245, "failures": [], "structure_from_the_learned_potential": {"cubic_cell_side_angstrom": 10.922, "positions_angstrom": {"Hf": [[3.82, 1.246, 1.101], [6.989, 9.155, 8.989], [4.727, 5.163, 7.248], [6.684, 10.328, 5.002], [4.149, 0.584, 8.796], [2.124, 4.838, 4.796], [0.644, 8.212, 5.182], [10.002, 4.947, 3.138], [2.114, 4.144, 1.72], [5.144, 8.722, 1.387], [6.133, 3.379, 1.809], [10.358, 10.398, 2.796], [9.695, 9.684, 10.687], [4.135, 7.778, 9.089], [4.399, 1.867, 5.943], [7.281, 0.249, 1.625], [0.479, 8.066, 8.26], [9.523, 1.723, 5.17], [0.703, 0.526, 7.491], [9.368, 2.565, 0.167], [1.642, 1.683, 3.965], [1.446, 3.875, 8.764], [7.771, 1.088, 7.855], [8.199, 7.879, 2.999], [1.91, 9.348, 10.804], [10.435, 5.835, 10.811], [7.318, 6.501, 0.16], [4.458, 4.048, 10.098]], "O": [[1.318, 7.042, 6.776], [9.615, 0.706, 7.048], [1.128, 4.224, 6.738], [9.294, 3.927, 1.586], [0.211, 5.884, 8.768], [7.478, 2.201, 0.889], [0.15, 7.873, 10.407], [0.671, 9.531, 6.703], [3.649, 5.725, 5.626], [8.441, 2.484, 9.268], [10.029, 8.653, 3.834], [6.488, 9.806, 2.942], [7.194, 10.182, 7.042], [2.455, 4.272, 10.569], [8.742, 9.473, 1.716], [4.154, 3.424, 1.281], [6.573, 7.329, 1.875], [4.998, 9.703, 8.813], [2.897, 2.975, 4.981], [2.158, 1.978, 1.941], [2.595, 8.183, 4.799], [10.609, 1.352, 3.37], [3.482, 8.174, 0.26], [9.255, 3.593, 4.476], [4.679, 7.356, 7.235], [8.591, 5.368, 9.983], [4.37, 8.145, 3.148], [9.029, 6.592, 1.477], [5.542, 1.37, 2.144], [0.372, 6.042, 4.62], [2.306, 8.603, 8.899], [6.191, 10.209, 0.332], [8.637, 6.227, 4.166], [7.256, 8.247, 4.878], [5.641, 1.356, 7.732], [0.883, 3.688, 3.428], [0.199, 10.101, 9.241], [6.605, 4.135, 3.446], [2.947, 0.757, 7.239], [4.758, 9.571, 5.217], [0.465, 9.834, 1.162], [7.371, 7.58, 7.808], [5.361, 3.596, 6.081], [8.276, 10.657, 9.442], [3.598, 10.231, 1.951], [8.51, 0.219, 4.151], [8.005, 2.595, 6.516], [3.994, 5.838, 9.187], [9.808, 7.613, 6.601], [5.881, 7.72, 10.254], [6.087, 4.424, 8.64], [2.892, 0.119, 10.448], [2.985, 5.234, 3.029], [9.493, 0.65, 0.858], [8.667, 5.2, 6.768], [8.393, 8.201, 10.212], [0.948, 2.009, 8.759], [6.331, 5.943, 5.877], [0.591, 1.545, 5.716], [3.405, 0.666, 4.364], [4.634, 1.966, 10.236], [3.48, 3.613, 8.193], [0.581, 5.516, 1.561], [6.086, 4.86, 0.362], [1.321, 10.184, 3.808], [10.82, 3.84, 10.324], [5.978, 1.203, 4.992]], "Sc": [[4.656, 7.422, 5.186], [7.219, 4.103, 5.261], [10.725, 5.625, 6.663], [7.984, 4.23, 8.435]], "Ta": [[7.981, 6.999, 6.179], [3.325, 9.714, 3.856]]}}, "structure_relaxed_by_dft": {"cubic_cell_side_angstrom": 10.89, "positions_angstrom": {"Hf": [[3.81, 1.245, 1.091], [6.95, 9.132, 8.972], [4.72, 5.162, 7.228], [6.664, 10.3, 4.983], [4.131, 0.58, 8.772], [2.127, 4.831, 4.764], [0.633, 8.185, 5.153], [9.98, 4.94, 3.137], [2.103, 4.126, 1.697], [5.123, 8.685, 1.38], [6.115, 3.362, 1.803], [10.314, 10.392, 2.779], [9.661, 9.636, 10.655], [4.108, 7.752, 9.054], [4.383, 1.879, 5.944], [7.255, 0.244, 1.604], [0.465, 8.034, 8.218], [9.494, 1.72, 5.165], [0.703, 0.522, 7.466], [9.358, 2.552, 0.18], [1.635, 1.678, 3.958], [1.45, 3.868, 8.737], [7.753, 1.082, 7.848], [8.181, 7.848, 2.99], [1.891, 9.322, 10.762], [10.406, 5.821, 10.784], [7.297, 6.479, 0.161], [4.461, 4.032, 10.067]], "O": [[1.315, 7.006, 6.747], [9.579, 0.678, 7.019], [1.128, 4.203, 6.71], [9.257, 3.91, 1.599], [0.211, 5.843, 8.732], [7.459, 2.188, 0.872], [0.137, 7.844, 10.367], [0.683, 9.501, 6.678], [3.652, 5.703, 5.602], [8.43, 2.466, 9.253], [9.993, 8.636, 3.811], [6.439, 9.786, 2.92], [7.167, 10.147, 7.029], [2.458, 4.282, 10.53], [8.696, 9.441, 1.7], [4.135, 3.404, 1.277], [6.556, 7.304, 1.871], [4.968, 9.669, 8.781], [2.897, 2.972, 4.971], [2.143, 1.967, 1.936], [2.58, 8.159, 4.778], [10.568, 1.372, 3.369], [3.46, 8.149, 0.255], [9.237, 3.596, 4.487], [4.664, 7.342, 7.204], [8.573, 5.327, 9.969], [4.354, 8.111, 3.143], [9.008, 6.572, 1.474], [5.53, 1.365, 2.137], [0.377, 6.044, 4.598], [2.286, 8.567, 8.868], [6.153, 10.17, 0.303], [8.621, 6.214, 4.17], [7.237, 8.234, 4.859], [5.629, 1.357, 7.722], [0.882, 3.683, 3.424], [0.201, 10.076, 9.214], [6.606, 4.155, 3.424], [2.921, 0.748, 7.219], [4.749, 9.539, 5.205], [0.454, 9.786, 1.157], [7.339, 7.542, 7.81], [5.363, 3.596, 6.07], [8.249, 10.625, 9.433], [3.598, 10.206, 1.943], [8.476, 0.219, 4.124], [8.001, 2.604, 6.53], [3.958, 5.809, 9.139], [9.785, 7.603, 6.584], [5.849, 7.681, 10.228], [6.079, 4.425, 8.626], [2.876, 0.129, 10.412], [2.986, 5.22, 2.999], [9.479, 0.642, 0.879], [8.635, 5.198, 6.748], [8.359, 8.156, 10.182], [0.928, 2.001, 8.744], [6.308, 5.94, 5.849], [0.586, 1.566, 5.711], [3.406, 0.672, 4.366], [4.64, 1.961, 10.206], [3.479, 3.572, 8.16], [0.571, 5.505, 1.571], [6.072, 4.835, 0.361], [1.317, 10.192, 3.781], [10.817, 3.822, 10.328], [5.972, 1.214, 4.997]], "Sc": [[4.652, 7.39, 5.151], [7.2, 4.095, 5.243], [10.693, 5.591, 6.629], [7.969, 4.205, 8.407]], "Ta": [[7.958, 6.989, 6.171], [3.317, 9.694, 3.845]]}}, "run_times": ["melt and quench on the learned potential PET-MAD-S 1.6 (with VASP's single points, to correct its pressure), 6 runs (99 to 101 atoms): 7,357 to 10,701 s each on 4 vCPUs (AMD EPYC).", "r²SCAN+rVV10 relaxation in VASP, 6 runs (99 to 101 atoms): 511 to 1,324 s each on 16 vCPUs (AMD EPYC).", "r²SCAN response to a field in VASP, 4 runs (101 atoms): 1,834 to 2,826 s each on 16 vCPUs (AMD EPYC, Intel Xeon).", "r²SCAN+rVV10 force constants in VASP, 4 runs (101 atoms): 600 to 952 s each on 16 vCPUs (AMD EPYC, Intel Xeon).", "r²SCAN+rVV10 elastic constants in VASP, 6 runs (99 to 101 atoms): 1,278 to 2,597 s each on 16 vCPUs (AMD EPYC, Intel Xeon).", "HSE06 levels in VASP, 4 runs (101 atoms): 301 to 388 s each on 16 vCPUs (AMD EPYC).", "r²SCAN optical spectrum in VASP, 4 runs (101 atoms): 608 to 939 s each on 16 vCPUs (AMD EPYC, Intel Xeon)."]}